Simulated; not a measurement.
{"formula": "Zr2MnCu", "space_group": "P4/mmm", "property": "magnetic moments under pressure", "method": {"name": "r²SCAN, from cells of slightly less and more volume with the shape and atoms relaxed, at 0 K", "program": "dft", "known_error": "In our tests of r²SCAN on three strongly magnetic metals, the net moment's fall with pressure was within 12% of the measured one in two of them, but three times too small in YFe₂, and in 29 crystals whose d ln m/d ln V was 1 or more, another meta-GGA found no magnetic order in half, and typically differed by a factor of two in the rest."}, "notes": ["The remaining notes are on the crystal's structure and ground state.", "r²SCAN can give a metal moments that are too large, or that the real one lacks, and can choose the wrong order."], "structure": {"cell": {"a": 3.216, "c": 7.01}, "sites": [["Zr", "2g", 0, 0, 0.2586], ["Mn", "1c", 0.5, 0.5, 0], ["Cu", "1d", 0.5, 0.5, 0.5]], "relaxed_in": "r²SCAN", "starting_structure": "a calculated one from the Alexandria database"}, "values": {"log_moment_slope_with_log_volume": 1.11, "hydrostatic_bulk_modulus_GPa": 101}, "ground_state": {"method": "r²SCAN", "program": "dft", "energy_above_hull_meV_per_atom": 69, "magnetic_order": "ferromagnetic"}, "notes_on_the_results": {"notes": ["With 2% less and more volume (steps of 0.02 in ln V), and the shape and atoms relaxed, in the same magnetic order, the pressure changes by +2.11 and −1.93 GPa, which is a bulk modulus of 101 GPa. Each 1% of volume changes a by 0.26% and c by 0.48%.", "The integral of the spin density's size, which is 1.35 μB per atom, changes by −2.22% when squeezed and by +2.20% when stretched, so d ln m/d ln V is 1.11. The net moment changes by −0.007 and +0.008 μB per formula unit."]}, "run_times": {"this_property": ["r²SCAN relaxation in a fixed cell, 7 runs (4 atoms, 2,890 k-points, spin-polarised): from 9 s (1 step) to 19 s (3 steps) on 16 vCPUs, summing to 94 s."]}}